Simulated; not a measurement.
{"formula": "AuSb2Xe2F12", "space_group": "P-1", "property": "lattice thermal conductivity", "of": {"temperature_K": 600}, "method": {"name": "the phonons' Boltzmann equation with three-phonon, four-phonon and isotope scattering but none by spins, and wave-like tunnelling between branches, on forces from r²SCAN+rVV10", "program": "The DFT code, phono3py 4.13 and FourPhonon 1.3, with our own scripts for the force constants", "known_error": "In our tests near 300 K, some in PBEsol, crystals that were too anharmonic for this method or had imaginary modes came out at 0.3 to 4 times the measured value."}, "notes": ["The crystal is taken as perfectly ordered, and any mixing of its elements on one kind of site, as in a solid solution, would usually lower the conductivity, and greatly if their masses differ widely.", "The forces are those of the antiferromagnetic state that was calculated, at 0 K. Heat that the spins carry is left out, and so is their scattering of phonons. That scattering would lower the lattice's part, above all where the spins are disordered. In our test at 300 K, MnF₂, MnO and MnTe, and NiO and Fe₂O₃ with a U, came out at 0.7 to 1.4 times their measured conductivities, but Cr₂O₃ at 3.4 times.", "Wavevectors q are in the reciprocal axes of the conventional cell.", "The values leave out spin–orbit coupling.", "The remaining notes are on the crystal's structure and ground state.", "Without a U, the gap in r²SCAN+rVV10 of a compound with moments on an open d shell can be several times too narrow.", "r²SCAN+rVV10 can choose the wrong magnetic order, or give one to a crystal that really has none."], "caution": "Some of these results are doubtful; see the notes after them.", "values": {"conductivity_W_per_m_K": null}, "structure": {"cell": {"a": 5.111, "b": 7.622, "c": 7.81, "alpha": 93.03, "beta": 89.8, "gamma": 100.1}, "sites": [["Au", "1a", 0, 0, 0], ["Sb", "2i", 0.4495, 0.6965, 0.7503], ["Xe", "2i", 0.0561, 0.7994, 0.2724], ["F", "2i", 0.1405, 0.6531, 0.8851], ["F", "2i", 0.2215, 0.2347, 0.3573], ["F", "2i", 0.277, 0.5844, 0.5517], ["F", "2i", 0.3776, 0.1726, 0.0385], ["F", "2i", 0.3584, 0.9189, 0.7014], ["F", "2i", 0.4493, 0.5132, 0.1804]], "relaxed_in": "r²SCAN+rVV10", "starting_structure": "a calculated one from the Materials Project"}, "ground_state": {"method": "r²SCAN+rVV10", "program": "dft", "energy_above_hull_meV_per_atom": 0, "magnetic_order": "antiferromagnetic"}, "notes_on_the_results": {"notes": ["The conductivity isn't settled, since at 600 K the calculated widths of its phonons are on average 30.2% of their frequencies, counting none as over 100%, and we trust this perturbation theory only up to 8%. Without four-phonon scattering, whose calculated rates are unsure once they are so high, the mean width would be 8.1%. The fitted force constants give no imaginary phonon.", "Much of the heat would pass by tunnelling between modes, which this method overestimates in a crystal of weakly bound layers, chains or molecules. The solution itself came to 0.48 W/(m K), as a mean over directions. That and the figures below may be far off, and count as no values. In our tests, crystals that were too anharmonic mostly came out at 0.4 to 0.9 times their measured conductivities, but CuI at 4 times. The force constants were fitted to the forces in 70 randomly displaced supercells, with Born charges found by perturbation theory with PBEsol+U, on the crystal as relaxed in that, with a U of 2.5 eV on Au.", "By direction, the solution came to 0.50 W/(m K) along a, 0.50 along b and 0.44 along c, and its principal values are 0.43, 0.50 and 0.52. The lowest lies 22° from the normal to a and b. The lowest isn't settled, since much of it is tunnelling between modes, which this method overestimates across weakly bound layers or chains. The middle principal value, 0.50, may be too high, since 85% of it is tunnelling between modes, which this method overestimates across weakly bound chains or molecules.", "The heat capacity is 2.24 MJ/(m³ K). In displacements as large as classical thermal motion's, the cubic forces are 24% of the harmonic ones. The strongest bonds set that figure, which says little of a loosely held atom. Over all the modes, most of which carry little heat, the phonons' widths are on average 30.2% of their frequencies, and would be 8.1% without four-phonon scattering. Four-phonon collisions make 44% of the scattering of those that carry the heat.", "Half of the heat is carried by phonons below 21 cm⁻¹, and nine tenths below 255, in a spectrum that reaches 688 and whose widest gap runs from 342 to 456. Half is carried by free paths of over 1.6 nm, in modes that hold 0.73% of the heat capacity. Half is carried by phonons that are faster than 1.3 km/s, and half by those that live longer than 1.1 ps. These medians follow whichever modes still carry the heat, so more scattering can raise them.", "By frequency, in steps of 50 cm⁻¹ from zero, the shares of the heat are 79, 6, 2, 1, 2, 6 and 0%, with 5% above 350. By branch, counted from the lowest at each wavevector, the first 6 carry 30, 26, 18, 3, 1 and 1%, and the other 45 together 21%.", "These are the 8 modes with the largest shares of the heat on this mesh of 441 wavevectors, each with its number of equivalent wavevectors, its frequency, speed and lifetime, and their joint share: branch 3 at q = (0, 0, 1/7), ×2, 15 cm⁻¹, 2.4 km/s, 3.4 ps, 2.6%; branch 1 at q = (0, 0, 1/7), ×2, 6 cm⁻¹, 1.5 km/s, 8.3 ps, 2.4%; branch 3 at q = (0, 1/7, 0), ×2, 15 cm⁻¹, 2.4 km/s, 2.8 ps, 2.3%; branch 2 at q = (1/9, 0, 0), ×2, 12 cm⁻¹, 1.8 km/s, 3.7 ps, 2.1%; branch 3 at q = (1/9, 0, 0), ×2, 16 cm⁻¹, 2.2 km/s, 2.4 ps, 2.1%; branch 2 at q = (0, 0, 1/7), ×2, 9 cm⁻¹, 1.4 km/s, 6.9 ps, 1.9%; branch 1 at q = (0, 1/7, 0), ×2, 6 cm⁻¹, 1.3 km/s, 6.9 ps, 1.6%; branch 2 at q = (0, 1/7, 0), ×2, 10 cm⁻¹, 1.7 km/s, 3.9 ps, 1.6%. The modes nearest Γ also stand for the longer waves that the mesh misses, so their shares, and those of the lowest frequencies, depend on the mesh. The four-phonon rates are sampled at random, so the lifetime and share of a mode that is scattered mostly that way can be far off.", "It would be 23% higher without four-phonon scattering, the same with one isotope of each element, and the same by relaxation times. Tunnelling between modes gives 84% of it, or 0.41 W/(m K), which is left out of the shares of the heat above. Our own correction for the longest sound waves, which phono3py's mesh samples poorly, gives 2% of the conductivity. In grains of 100 nm, whose walls scatter every phonon, it is 0.48 W/(m K), or 100% as much. That includes 0.41 W/(m K) of tunnelling, which was calculated again with the walls' scattering added to the modes' widths. Of the heat in those grains, tunnelling aside, half is carried below 22 cm⁻¹ and nine tenths below 257, and the lowest three branches carry 74%. Tunnelling isn't calculated again for the mean values without four-phonon scattering and with one isotope of each element, but is held at 0.41 W/(m K).", "By the fitted force constants, the lowest optical mode at Γ is 31 cm⁻¹, with 44% of its kinetic energy on Xe, 29% on Sb and 26% on F; and the lowest mode of the waves that double the cell, at q = (0, 0, 1/2), is 17 cm⁻¹, with 28% of its kinetic energy on Xe, 26% on Au, 24% on Sb and 22% on F. Under 40 cm⁻¹ the fit can be off by tens of cm⁻¹, and can hide a weak instability. A mode can be low because its atoms are heavy, so these shares needn't show which atom is held most loosely.", "At 600 K its phonons are strongly damped. Heat then also shifts their frequencies, which is left out, and can change the value by a third or more.", "A separate calculation of its harmonic spectrum, by frozen waves, found no imaginary mode at its own wavevectors.", "The remaining notes are on the crystal's structure and ground state.", "The crystal's relaxation moved far from the starting structure."]}, "run_times": {"this_property": ["Drawing of randomly displaced supercells: 5 s on 4 vCPUs (AMD EPYC).", "r²SCAN+rVV10 single point, 74 runs (spin-polarised): from 39 s (136 atoms, 2 k-points) to 7.6 min (170 atoms, 9 k-points) on 16 vCPUs (Intel Xeon), summing to 2.6 h.", "PBEsol+U single point, 2 runs (34 atoms, 18 k-points, spin-polarised): 12 to 21 s each on 16 vCPUs (Intel Xeon).", "PBEsol+U search for the lowest filling of the orbitals (34 atoms, 8 k-points, spin-polarised, light settings): 39 s on 4 vCPUs (Intel Xeon).", "PBEsol+U relaxation, 3 runs (34 atoms, spin-polarised): from 29 s (36 k-points, 2 steps) to 2.3 min (36 k-points, 12 steps) on 16 vCPUs (Intel Xeon), summing to 4.2 min.", "PBEsol+U single point with band energies, 2 runs (34 atoms, 80 k-points, spin-polarised): 72 s (bands at 77 k-points) and 76 s (bands at 30 k-points) on 16 vCPUs (Intel Xeon).", "PBEsol+U DFPT permittivity and Born charges with their ground state (34 atoms, 48 k-points, further k-points of its own for the field's response, spin-polarised): 6.0 min on 16 vCPUs (Intel Xeon).", "phono3py and FourPhonon, phonon Boltzmann transport with three-phonon scattering and randomly sampled four-phonon processes, after a fit of force constants to given forces (17 atoms, 441 three-phonon q-points): 8.4 min on 16 vCPUs (AMD EPYC).", "Together these used 48 vCPU-hours."]}}